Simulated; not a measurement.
{"formula": "CoNi", "space_group": "P4/mmm", "property": "magnetic moments under pressure", "method": {"name": "r²SCAN, from cells of slightly less and more volume with the shape and atoms relaxed, at 0 K", "program": "dft", "known_error": "In our tests of r²SCAN on three strongly magnetic metals, the net moment's fall with pressure was within 12% of the measured one in two of them, but three times too small in YFe₂, and in 29 crystals whose d ln m/d ln V was 1 or more, another meta-GGA found no magnetic order in half, and typically differed by a factor of two in the rest."}, "notes": ["The remaining notes are on the crystal's structure and ground state.", "r²SCAN puts the magnetic metals Cr, Fe and Co too low in energy beside many of their compounds, so one that has been made can seem unstable, most of all where that element is among its competing phases.", "r²SCAN can give a metal moments that are too large, or that the real one lacks, and can choose the wrong order."], "structure": {"cell": {"a": 2.43, "c": 3.602}, "sites": [["Co", "1a", 0, 0, 0], ["Ni", "1d", 0.5, 0.5, 0.5]], "relaxed_in": "r²SCAN", "starting_structure": "a calculated one from the Alexandria database"}, "values": {"log_moment_slope_with_log_volume": 0.49, "hydrostatic_bulk_modulus_GPa": 222}, "ground_state": {"method": "r²SCAN", "program": "dft", "energy_above_hull_meV_per_atom": 12, "magnetic_order": "ferromagnetic"}, "notes_on_the_results": {"notes": ["With 2% less and more volume (steps of 0.02 in ln V), and the shape and atoms relaxed, in the same magnetic order, the pressure changes by +4.65 and −4.24 GPa, which is a bulk modulus of 222 GPa. Each 1% of volume changes a by 0.33% and c by 0.35%.", "The integral of the spin density's size, which is 1.53 μB per atom, changes by −1.00% when squeezed and by +0.95% when stretched, so d ln m/d ln V is 0.49. The net moment changes by −0.020 and +0.019 μB per formula unit.", "The remaining notes are on the crystal's structure and ground state.", "The crystal lies 12 meV per atom above another structure of this formula, one from our own calculations in space group Pmma."]}, "run_times": {"this_property": ["r²SCAN relaxation in a fixed cell, 5 runs (2 atoms, 9,386 k-points, spin-polarised, 1 step): 8 to 13 s each on 16 vCPUs (AMD EPYC), summing to 53 s."]}}